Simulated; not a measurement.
{"formula": "La6Ir3Au2", "space_group": "C2/m", "property": "Mössbauer parameters", "of": {"nucleus": "193Ir"}, "method": {"name": "r²SCAN", "program": "dft", "known_error": "These runs use's own PAW data, which differ from the ground state's."}, "notes": ["Spin–orbit coupling is left out, which can move the gradients at and beside Ir and Au. In our tests it moved some heavy elements' by next to nothing, and Bi's in Bi₂Se₃ by over half."], "caution": "Some of these results are doubtful; see the notes after them.", "values": {"sites": {"Ir1": {"isomer_shift_mm_per_s": 3.66, "quadrupole_splitting_mm_per_s": 1.35, "Vzz_1e21_V_per_m2": 8.05, "asymmetry": 0.75, "Vzz_axis": "towards a neighbouring La"}, "Ir2": {"isomer_shift_mm_per_s": 3.66, "quadrupole_splitting_mm_per_s": -0.83, "Vzz_1e21_V_per_m2": -5.35, "asymmetry": 0.25, "Vzz_axis": "along c"}}, "mean_isomer_shift_mm_per_s": 3.66}, "structure": {"cell": {"a": 7.347, "b": 12.719, "c": 7.575, "beta": 108.67}, "sites": [["La", "4i", 0.2534, 0, 0.7859], ["La", "8j", 0.2334, 0.1711, 0.2151], ["Ir", "2a", 0, 0, 0], ["Ir", "4g", 0, 0.3349, 0], ["Au", "4h", 0, 0.1667, 0.5]], "relaxed_in": "r²SCAN", "starting_structure": "a calculated one from the Alexandria database"}, "ground_state": {"method": "r²SCAN", "program": "dft", "energy_above_hull_meV_per_atom": 27, "magnetic_order": "none"}, "notes_on_the_results": {"notes": ["The parameters are for atoms at rest. Velocities are for the γ ray of 73 keV. The splitting has the sign of eQVzz, for the ground level's tabulated quadrupole moment Q of +751 mb (Stone, IAEA, INDC(NDS)-0833, 2021). A site's number counts its element's sites in the structure's order.", "At Ir1, a coarser mesh of k-points changes the quadrupole splitting by 0.06 mm/s.", "By Löwdin's projections in the DFT code, Ir1's d orbitals hold 8.17 electrons, and dxy + dx²−y² − (dxz + dyz)/2 − dz² is +0.04, with z along the axis of Vzz; Ir2's d orbitals hold 8.17 electrons, and dxy + dx²−y² − (dxz + dyz)/2 − dz² is −0.03, with z along the axis of Vzz. These counts move charge from anions to cations, so they compare only between sites with like neighbours, and to about 0.03 electron. A positive imbalance makes Vzz more positive, but uneven p orbitals, which aren't counted, often outweigh it.", "The isomer shift is against Ir metal, from the density at the nucleus by a straight line that is fitted to the measured shifts of 7 sites. So few sites make the known error itself unsure, and five of them are complex ions, which we calculated in salts of our own choice."]}, "run_times": {"this_property": ["r²SCAN single point with electric field gradients (11 atoms, 576 k-points): 3.8 min on 4 vCPUs (Intel Xeon).", "r²SCAN single point with electric field gradients on a coarser k-mesh as a check (11 atoms, 256 k-points): 38 s on 4 vCPUs (AMD EPYC).", "r²SCAN single point (11 atoms, 256 k-points): 26 s on 16 vCPUs (AMD EPYC).", "Together these used 25 vCPU-minutes."]}}